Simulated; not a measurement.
{"formula": "YNiSn3", "space_group": "I4mm", "property": "optical response and colour of a metal", "method": {"name": "r²SCAN", "program": "dft", "known_error": "In our tests on 21 metals, its reflectance near 633 nm missed the measured one by 4 percentage points in the median, but by 19 to 28 in copper, TiN and AuAl₂, and in an earlier test by 38 in VN."}, "notes": ["The spectrum is that of independent particles, without local fields or spin–orbit coupling. The free electrons' damping isn't calculated, but taken as 0.1 eV. The transitions between bands are smeared by 0.1 eV, and their lifetimes, which would smooth peaks and dips, are left out.", "A reflectance is a flat surface's at normal incidence, and the colour is that of its mirror reflection in daylight. They and ε are means over polarisations. The film is free-standing and has that mean ε, and the sunlight is AM1.5G. The sphere is far smaller than the wavelength, and a value for a range is a mean over photon energy. The dip is the lowest clear local minimum from 390 to 750 nm, and its place is only rough.", "The lowest plasmon is taken as the first energy at which ε₁ rises through zero with an ε₂ under 2, or under 5 if that zero is sharp. The strongest peak of energy loss can lie far higher. Over 8 eV ε₁ often grazes zero, so the plasmon can be many eV wide, and another zero could have counted. Its energy hasn't been tested against measurement."], "caution": "The crystal's structure or ground state is in some doubt; see the notes after the results.", "structure": {"cell": {"a": 4.723, "c": 10.465}, "sites": [["Y", "2a", 0, 0, 0], ["Ni", "2a", 0, 0, 0.3056], ["Sn", "2a", 0, 0, 0.5393], ["Sn", "4b", 0, 0.5, 0.2266]], "relaxed_in": "r²SCAN", "starting_structure": "a guess, made by putting other elements into a known structure and scaling its cell"}, "values": {"unscreened_plasma_energy_of_free_electrons_eV": 3.89, "least_unscreened_plasma_energy_over_polarisations_eV": 2.66, "polarisation_of_plasmon_and_onset": "across c", "lowest_plasmon_eV": 13.62, "interband_onset_eV": null, "reflectance_percent": {"450 nm": 59, "550 nm": 63, "633 nm": 66, "650 nm": 65}, "permittivity_at_633_nm": {"ε1": -8.4, "ε2": 31}, "dip_in_reflectance": {"wavelength_nm": 480, "reflectance_percent": 57}, "interband_ε2": {"0.5 eV": 65, "0.75 eV": 48, "1 eV": 47, "1.25 eV": 44, "1.5 eV": 43, "2 eV": 29, "3 eV": 16, "5 eV": 7.7}, "plasmonic_quality_−ε1/ε2_at_633_nm": 0.27, "colour_CIELAB": {"L*": 83, "a*": 2, "b*": 4, "C*": 4}, "sunlight_absorbed_by_an_opaque_piece_percent": 36, "daylight_through_a_10_nm_film_percent": 18, "width_of_hyperbolic_range_eV": 0.0, "absorption_of_a_small_sphere_in_water_um2_per_um3": {"400 to 700 nm": 12, "700 to 1350 nm": 3.2}, "mean_interband_ε2_from_800_to_2500_nm": 49}, "ground_state": {"method": "r²SCAN", "program": "dft", "energy_above_hull_meV_per_atom": 162, "magnetic_order": "none"}, "notes_on_the_results": {"notes": ["The free electrons' plasma energy is 3.89 eV (4.4 across c and 2.7 along c). The plasmon is given for light polarised across c, where the crystal conducts best. That polarisation's ε₁ first rises through zero at 0.78 eV, but with an ε₂ of 60 that is too damped to count as a plasmon. The lowest zero that is sharp, or has little loss, is the plasmon at 13.62 eV.", "Up to 8 eV, the mean ε₂ of the transitions between bands has a local peak of 68 at 0.6 eV. For light polarised across c, the ε₂ of the transitions between bands is already over 1 at 0.3 eV, the lowest energy that is looked at, so no onset is given. A clear window, in which it stays under 1 just above the plasmon, is looked for only where the plasmon lies under 5 eV.", "At 633 nm, depending on the polarisation, it reflects 67% across c and 63% along c, a contrast of 4 points.", "The absorption of a small sphere of it in water has no strong, clear peak between 0.5 and 5 eV, but rises to 65 μm² per μm³ by 5 eV. The sphere's plasmon needs ε₁ near −3.5 and a small ε₂.", "From 1.08 eV to 1.88 eV, ε₁ is negative for one polarisation and positive for another, and that is the widest of several such stretches. But to count as hyperbolic it has to be larger in size than ε₂ in both, and no such range is 0.05 eV wide. Within that stretch it comes nearest at 1.49 eV, where ε is −9.7 + 46i across c and 8.5 + 41i along c.", "The remaining notes are on the crystal's structure and ground state.", "The crystal's relaxation moved far from the starting structure.", "Another structure of this formula, one built by analogy with a form of YNiGe₃, in space group Cmmm, lies 148 meV per atom below the crystal."]}, "run_times": {"this_property": ["r²SCAN single point with independent-particle optics (5 atoms, 600 k-points, 81 bands, k·p interpolation between the k-points): 96 s on 4 vCPUs (Intel Xeon)."]}}